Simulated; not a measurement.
{"formula": "Pd2NiGa", "space_group": "Fm-3m", "property": "orbital make-up of the electronic states", "method": {"name": "r²SCAN, with Löwdin's projections of the states", "program": "our DFT code", "known_error": "In our tests on 61 crystals, our DFT code and VASP agreed within 0.05 eV on a centre and 1 point on a share nine times in ten, but another choice of orbitals often changes a share by 10 to 60% of itself, and typically moves a centre by 0.1 eV, or by 0.3 for an early metal's d and 0.7 for a metal's p."}, "notes": ["Our DFT code projects the states on free atoms' orbitals, made orthogonal by Löwdin's method, and our own script averages over energy, so counts and shares are approximate.", "A shell's centre is the mean energy of the middle 80% of its filled states, over all its element's atoms, and its marks are the means around their 10% and 90% points. Its count includes its share of the bonds, so a formally empty shell has one too.", "Energies are from the Fermi level, and states are counted down to −12 eV, or −17 for Ga 4s and Ga 4p. A shell may have gaps between its marks, so its centre is a mean and needn't be a level. Weight in a distant band can pull a mark far out, and the centre too.", "Densities of states are of both spins, and are converged to about 5%, except beside narrow peaks and in dips. Those at the Fermi level are averaged over about 0.1 eV, so beside a steep edge they take in its tail.", "The rest of the states lies in shells that aren't named, such as most elements' outer s, or in no orbital, as between the atoms. Most metals' empty p shells aren't projected on, so their neighbours' counts and shares take in part of that weight."], "caution": "The crystal's structure or ground state is in some doubt; see the notes after the results.", "values": {"filled_shells": {"Pd 4d": {"electrons_per_atom": 9.3, "centre_eV": -3.52, "lower_mark_eV": -5.3, "upper_mark_eV": -1.4}, "Ni 3d": {"electrons_per_atom": 8.9, "centre_eV": -1.18, "lower_mark_eV": -3.5, "upper_mark_eV": -0.4}, "Ga 4s": {"electrons_per_atom": 1.2, "centre_eV": -7.38, "lower_mark_eV": -9.0, "upper_mark_eV": -2.3}, "Ga 4p": {"electrons_per_atom": 2.2, "centre_eV": -4.04, "lower_mark_eV": -6.3, "upper_mark_eV": -0.9}}, "states_at_the_fermi_level_per_eV_per_atom": 0.61, "mean_states_per_eV_per_atom_in_ranges_from_the_fermi_level": {"−1.5 to 0 eV": 1.52, "−0.3 to 0 eV": 0.74, "0 to 0.3 eV": 0.53, "0 to 1.5 eV": 0.39}, "shares_at_the_fermi_level_percent": {"Ni 3d": 46, "Pd 4d": 28, "Ga 4p": 16, "Ga 4s": 1, "the rest": 9}, "states_at_the_fermi_level_per_eV_per_atom_of_its_element": {"Pd 4d": 0.34, "Ni 3d": 1.12, "Ga 4s": 0.034, "Ga 4p": 0.39}}, "structure": {"cell": {"a": 5.993}, "sites": [["Pd", "8c", 0.25, 0.25, 0.25], ["Ni", "4a", 0, 0, 0], ["Ga", "4b", 0.5, 0.5, 0.5]], "relaxed_in": "r²SCAN", "starting_structure": "a calculated one from the Alexandria database"}, "ground_state": {"method": "r²SCAN", "program": "our DFT code", "energy_above_hull_meV_per_atom": 105, "magnetic_order": "antiferromagnetic", "kind_of_order_is_decided_in_this_method": false}, "notes_on_the_results": {"notes": ["Within 1.5 eV of the Fermi level the density of states, per eV and atom and averaged over about 0.1 eV, is highest (2.97) at −0.95 eV. It stays above half of that from −1.18 to −0.48 eV. Within 1.5 eV of the Fermi level it is lowest (0.15) at −1.40 eV.", "The remaining notes are on the crystal's structure and ground state.", "The magnetic order is undecided, since the lowest states are too close to rank with confidence. DFT often gives a metal weak moments that the real one lacks, so this one's may not be real."]}, "run_times": {"this_property": ["Our DFT code, r²SCAN single point with density of states (8 atoms, 10×10×10 k-mesh, 18×18×18 k-mesh for the density of states, spin-polarised): 53 s on 16 vCPUs (Intel Xeon)."]}}